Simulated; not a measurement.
{"material": "amorphous Zr₃₅Ta₂₈Nb₂₇Ge₁₀ oxide", "nominal_atomic_percent": {"Ge": 3.05, "Nb": 8.24, "O": 69.47, "Ta": 8.55, "Zr": 10.69}, "how_its_cells_were_made": "The learned potential PET-MAD-S 1.6 cooled 6 melts of about 99 atoms (starting temperature 4200 to 4500 K) at 92 to 98 K/ps, with its pressure corrected to DFT's, to 45% of their starting temperature, and then to 300 K in a few ps. VASP, in r²SCAN+rVV10 without spin, then relaxed each glass's atoms and volume at 0 K. Springs kept the hot anions from pairing. So fast a quench leaves more disorder than a real glass has, and the composition may really crystallise or unmix.", "cell": "Number 4 of 6. One cell's values scatter about the glass's.", "atoms_in_the_cell": {"Ge": 3, "Nb": 8, "O": 68, "Ta": 8, "Zr": 11}, "structure": {"method": "A learned potential's quench, last relaxed in r²SCAN+rVV10 by our DFT code.", "cubic_cell_side_angstrom": 10.876, "positions_angstrom": {"Ge": [[0.96, 2.2, 1.06], [6.36, 1.07, 2.99], [1.78, 9.79, 10.68]], "Nb": [[5.08, 4.05, 2.16], [10.82, 5.02, 7.92], [4.1, 1.52, 0.28], [9.21, 8.81, 10.23], [1.24, 2.95, 5.3], [2.37, 9.1, 3.25], [3.43, 1.89, 7.4], [10.07, 10.7, 5.37]], "O": [[7.69, 1.53, 1.93], [1.09, 1.67, 10.27], [1.56, 7.55, 4.03], [9.54, 0.41, 9.56], [8.58, 10.01, 0.97], [7.57, 7.56, 7.65], [10.54, 8.74, 5.78], [10.1, 2.83, 8.49], [0.1, 10.79, 7.09], [6.01, 10.02, 7.51], [3.6, 5.77, 9.96], [5.04, 7.72, 7.51], [5.23, 2.45, 6.75], [3.39, 4.05, 7.62], [5.76, 0.75, 0.2], [0.51, 6.71, 7.53], [6.72, 1.48, 4.66], [8.48, 0.17, 6.26], [7.01, 4.33, 1.97], [5.59, 3.84, 4.33], [2.32, 8.14, 10.4], [5.0, 2.04, 2.36], [10.86, 9.58, 0.16], [5.67, 5.0, 7.31], [3.28, 10.79, 10.73], [7.9, 2.86, 6.71], [3.76, 0.15, 7.02], [7.09, 1.63, 8.81], [10.45, 1.39, 1.81], [9.05, 5.22, 8.25], [5.29, 5.95, 1.09], [1.37, 10.26, 9.0], [2.54, 8.58, 6.68], [9.04, 5.24, 0.94], [0.78, 4.89, 9.67], [5.12, 8.17, 10.27], [8.4, 7.53, 4.7], [8.83, 3.24, 3.79], [3.6, 9.81, 4.35], [10.24, 7.17, 10.61], [4.02, 2.21, 9.29], [1.69, 10.06, 1.66], [6.72, 4.72, 9.87], [0.0, 1.51, 5.04], [1.53, 2.04, 7.4], [8.49, 2.7, 10.7], [3.47, 8.04, 2.04], [10.09, 8.11, 2.49], [9.82, 8.79, 8.57], [7.47, 9.79, 9.61], [8.94, 10.15, 3.77], [4.76, 6.16, 5.27], [0.13, 4.12, 6.27], [10.63, 5.76, 4.0], [3.12, 2.53, 5.47], [0.06, 3.72, 1.14], [2.6, 2.07, 1.54], [1.15, 3.52, 3.56], [3.61, 4.89, 2.79], [7.66, 5.24, 5.39], [6.08, 10.27, 2.82], [7.65, 7.37, 10.26], [4.6, 3.54, 0.37], [7.3, 7.33, 2.07], [0.67, 10.07, 3.87], [2.49, 4.92, 5.33], [1.51, 6.07, 1.47], [6.04, 8.52, 5.03]], "Ta": [[7.45, 3.47, 4.98], [4.34, 4.45, 5.89], [6.38, 8.48, 8.72], [10.23, 7.53, 4.22], [0.12, 1.14, 8.7], [3.81, 7.23, 0.27], [0.09, 5.61, 0.37], [7.22, 6.05, 0.71]], "Zr": [[8.1, 3.46, 8.82], [10.38, 10.19, 2.1], [6.75, 0.99, 6.93], [0.8, 8.78, 7.54], [8.93, 3.22, 1.78], [4.34, 9.19, 6.25], [4.71, 4.37, 9.18], [7.31, 8.82, 3.44], [7.75, 0.73, 10.72], [1.79, 5.51, 3.54], [6.58, 6.77, 6.09]]}}, "density": {"method": "The volume that VASP's r²SCAN+rVV10 gave after the learned potential's quench.", "known_error": "It was 4% from the measured density (root mean square) in 45 oxide glasses and dense films.", "g_per_cm3": 5.81}, "thermal_conductivity": {"method": "Calculated by the harmonic theory of Allen and Feldman, in r²SCAN+rVV10 without spin, by our plane-wave PAW DFT code. That relaxed the cell's atoms again at its volume, to 0.003 eV/Å, and found its force constants by perturbation theory, at 500 eV and Γ. They were interpolated to 4×4×4 wavevectors, with the long-ranged forces of the Born charges. A mode's diffusivity sums its couplings to the others by the heat flux, and we gave that sum's delta function a Gaussian's standard deviation of 1.1 meV, which is four spacings of the lower half of the modes. The modes have Bose–Einstein statistics, and the structure is frozen at every temperature. Anharmonicity, the long free paths of sound waves, any electrons' heat and a film's interfaces are left out.", "known_error": "It usually reads low, and it failed its check on films. For about 55 bulk oxide glasses at room temperature, it gave a median 0.8 of the measured value, and 0.65 to 1.1 for eight in ten. About a quarter of those were measured as diffusivities, which we multiplied by our own heat capacities. For 19 oxide and nitride films the median was 0.8 too, but that range was 0.5 to 1.6, and it predicted the changes between one laboratory's films no better than assuming none. In–Zn and In–Ga–Zn oxides read 0.45 to 0.75, and no oxide of Hf or Zr could be checked. Other temperatures are nearly unchecked, and the cold values can be much lower still, as Si₃N₄'s was at 100 K.", "at_300_k_w_per_m_k": 0.853, "along_x_y_and_z_at_300_k_w_per_m_k": [0.855, 0.885, 0.819], "by_temperature_w_per_m_k": {"100 K": 0.417, "150 K": 0.581, "200 K": 0.701, "250 K": 0.788, "300 K": 0.853, "400 K": 0.937, "500 K": 0.986, "600 K": 1.02}}, "dielectric_response": {"method": "Perturbation theory in r²SCAN+rVV10 by our DFT code, on a shifted 2×2×2 mesh, with the ions' part from the harmonic modes at Γ. One soft mode can dominate that part in a cell.", "known_error": "These weren't themselves checked against measurements. In 356 oxide cells both constants were a median 2% above those of a method in VASP, whose static constant erred by about 25% against measured oxides. That one was 1.6 to 1.8 times too high for five of nine films with much La or Zr, and only 0.4 to 0.6 of the four highest measured constants, those of Nb₂O₅, SrTa₂O₆, LaLuO₃ and a bismuth borate.", "electronic_dielectric_constant": 4.49, "static_dielectric_constant": 20.4, "mean_born_charges_e": {"Ge": 4.07, "Nb": 6.06, "O": -2.48, "Ta": 5.89, "Zr": 5.52}}, "run_times": ["r²SCAN+rVV10 relaxation, perturbation theory with a field and Allen–Feldman sums in our DFT code (98 atoms): 573 s on 16 vCPUs (AMD EPYC)."]}